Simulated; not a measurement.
{"formula": "YScO2Se", "space_group": "P2_1/m", "property": "point defect", "of": {"defect": "Mg on Y's site"}, "method": {"name": "HSE06 supercell at one k-point, with the atoms held where r²SCAN left them after a search in PBEsol, and corrected for its size", "program": "VASP 6.6.1, with our DFT code for the band gap and the permittivities, and pydefect 0.10.1 for the correction", "known_error": "Only two deep acceptors' levels were checked, which were 0.06 and 0.13 eV deeper than measured; it binds localised holes less deeply than our study in r²SCAN, by up to 2 eV in the widest gaps."}, "notes": ["Charges from +1 to −1 were calculated, in a supercell of 60 atoms whose images lie 10.1 Å apart. There, at one mean-value k-point, away from Γ, VASP relaxed ten defect structures with PBEsol, and then, with r²SCAN, the best at each charge that the defect held. A relaxation stops, often at its first step in the second functional, once it is predicted to gain under 4 meV more in the first or 8 meV in the second, and that gain is counted. One that runs out of steps may have up to 50 meV left. The size correction (after Kumagai and Oba) uses a static permittivity of 11 to 21 by axis.", "Only the nearest neighbours are listed, so longer bonds may be left out.", "The remaining notes are on the crystal's structure and ground state.", "The gap in r²SCAN is typically 20 to 30% too narrow, by our tests."], "caution": "Some of these results are doubtful; see the notes after them.", "values": {"host_band_gap_eV": 3.25, "stable_charges": [0, -1], "further_charges_may_be_stable": true, "transition_levels": [{"charges": "0/-1", "above_valence_band_eV": null, "below_conduction_band_eV": null}]}, "structure": {"cell": {"a": 6.378, "b": 3.935, "c": 7.322, "beta": 110.66}, "sites": [["Y", "2e", 0.1879, 0.25, 0.4343], ["Sc", "2e", 0.1562, 0.25, 0.9269], ["O", "2e", 0.9691, 0.25, 0.1038], ["O", "2e", 0.9861, 0.25, 0.6333], ["Se", "2e", 0.5328, 0.25, 0.2551]], "relaxed_in": "r²SCAN", "starting_structure": "a calculated one from the Alexandria database"}, "ground_state": {"method": "r²SCAN", "program": "our DFT code", "energy_above_hull_meV_per_atom": 5, "magnetic_order": "none"}, "notes_on_the_results": {"notes": ["VASP then ran HSE06 on two of the defect's structures and on the perfect cell, with the atoms held. Those are the states that were stable in r²SCAN or might become so, and the hybrid hasn't tested any other charge. The valence-band top is the perfect cell's highest level, moved by r²SCAN's step from its k-point to the true top, and the gap of 3.2 eV is HSE06's by our DFT code.", "As the Fermi level rises through the gap, the defect's charge goes from 0 to −1. (0/−1) isn't settled: at a charge of 0, the study in r²SCAN, with self-interaction taken out, traps its hole, and the hybrid binds it less than that study does, and by under 0.6 eV if at all, on a structure from that study. It isn't known whether the defect can turn positive.", "Counting from the valence-band top, the study from r²SCAN's energies, in the same gap, has (0/−1) at 0.53 eV. That study's energy at a charge of 0 isn't plain r²SCAN's, whose self-interaction tends to spread a carrier. The trapped hole's energy is taken from its orbital, as calculated in the same structure without that carrier.", "At a charge of −1, it has 4 O at 2.05 to 2.19 Å and 1 Se at 2.82 Å, where Y had 4 O at 2.23 to 2.33 Å and 3 Se at 2.93 to 3.06 Å (of which 2 Se are now 3.39 Å away), and lies 0.3 Å off the site.", "With self-interaction taken out, the study in r²SCAN traps a hole 0.53 eV from the valence-band top, at a charge of 0. Methods can differ by half an eV or more on such a carrier, even on one structure.", "These further numbers aren't settled. A state at a charge of 0 isn't counted, since a carrier is bound less than in r²SCAN with its self-interaction taken out. If it is counted, then by HSE06's own states, at 0 and −1, (0/−1) lies 0.27 eV above the valence-band top. The energy of so spread a hole depends on the cell. At its one k-point, the perfect crystal's highest filled level lies 0.18 eV below the valence-band top, and the hole gains up to 0.13 eV by exchange with itself.", "No starting structure put a second hole into the first one's distortion, so a state with two may lie lower than any here, which would deepen its level or add one.", "HSE06 often makes so wide a gap too narrow, by a few tenths of an eV or, in the widest, by over 2 eV, so levels may lie further from one edge or both than is given, and one just inside the true gap may be missed."]}, "run_times": {"this_property": ["Our DFT code, r²SCAN single point (10 atoms, 54 k-points): 9 s on 4 vCPUs (AMD EPYC).", "Our DFT code, HSE06 single point with band energies (10 atoms, 54 k-points, bands at 3 k-points): 46 s on 16 vCPUs (AMD EPYC).", "Our DFT code, r²SCAN single point with band energies (10 atoms, 120 k-points, bands at 4 k-points): 12 s on 4 vCPUs (AMD EPYC).", "Our DFT code, r²SCAN DFPT Γ-point phonons, permittivity and Born charges with their ground state (10 atoms, 54 k-points, further k-points of its own for the field's response): 26 s on 16 vCPUs (AMD EPYC).", "pydefect, finite-size charge corrections, 17 runs: 2 to 4 s each on 4 vCPUs (AMD EPYC), summing to 43 s.", "Its runs, timed or not, include those on the perfect crystal, and the semilocal search for the defect's structures."]}}